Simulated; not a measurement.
{"formula": "CdSn2F6·6H2O", "space_group": "P-1", "property": "phonon spectrum", "method": {"name": "harmonic phonons by finite displacements in r²SCAN+rVV10", "program": "The DFT code for the forces and phonopy 4.13 for the interpolation, with our own scripts for the force constants and sums", "known_error": "In our tests of r²SCAN on insulators without moments, the highest optical frequency at Γ, without any longitudinal shift, was typically 1.3% from the measured one (91 crystals) and the entropy at 298 K 1.2% (62), with nine in ten within about 6 and 4%, but one soft polar mode was 30% too low."}, "notes": ["The force constants are from frozen waves at 8 distinct wavevectors, on a superlattice that is at least 13 Å across.", "The LO–TO splitting is from Born charges and ε∞ found by perturbation theory with r²SCAN.", "The optical frequencies at Γ are without the shift of the longitudinal modes.", "The sums over the modes are given whether or not the crystal survives to each temperature, and leave out anharmonicity and thermal expansion.", "The low modes, which move whole molecules or free atoms against one another, weren't tested against measurement.", "An instability between the calculated wavevectors could be missed, as could a weak one to a uniform strain.", "The Debye temperature is that of a Debye spectrum with the same mean frequency, and can lie far from the usual one, which rests on the sound waves.", "The dispersion's lines are in the reciprocal axes of the conventional cell, and run from Γ up to the wave that doubles the primitive cell. A point with * is interpolated, which is least sure for the lowest branches, and can make a real mode imaginary. At ζ = 0 the longitudinal modes have their shift for that direction.", "Wavevectors q are in the reciprocal axes of the conventional cell.", "The values leave out spin–orbit coupling.", "The remaining notes are on the crystal's structure and ground state.", "In a crystal of molecules, the gap in r²SCAN+rVV10 was typically 35 to 45% narrower than by G₀W₀ in our tests."], "caution": "Some of these results are doubtful; see the notes after them.", "values": {"has_imaginary_modes": null, "highest_frequency_cm-1": 3538, "optical_frequencies_at_gamma_cm-1": [57, 60, 61, 65, 67, 71, 76, 83, 87, 90, 100, 115, 139, 140, 142, 145, 160, 168, 181, 181, 188, 195, 207, 246, 250, 256, 257, 268, 286, 287, 300, 305, 329, 334, 358, 360, 370, 380, 391, 403, 440, 443, 605, 613, 618, 626, 635, 647, 747, 749, 756, 778, 817, 825, 834, 835, 870, 872, 884, 886, 1616, 1620, 1636, 1651, 1652, 1666, 3324, 3331, 3361, 3365, 3387, 3389, 3416, 3423, 3424, 3433, 3466, 3479], "highest_longitudinal_frequency_at_gamma_cm-1": 3538, "frequencies_at_zone_boundary_cm-1": {"q = (1/2, 1/2, 1/2)": [13, 31, 34, 43, 56, 59, 62, 68, 77, 86, 92, 93, 103, 109, 116, 132, 138, 141, 149, 162, 165, 177, 190, 192, 200, 213, 247, 249, 252, 265, 266, 276, 288, 291, 303, 303, 338, 355, 377, 382, 383, 398, 408, 434, 490, 604, 610, 620, 628, 643, 665, 748, 753, 756, 778, 815, 825, 826, 842, 872, 875, 880, 887, 1620, 1624, 1639, 1646, 1649, 1659, 3331, 3335, 3366, 3368, 3391, 3409, 3419, 3422, 3429, 3431, 3457, 3524], "q = (0, 0, 1/2)": [21, 36, 42, 46, 46, 51, 56, 64, 77, 78, 82, 85, 103, 106, 122, 127, 137, 138, 157, 160, 174, 185, 189, 195, 209, 211, 218, 244, 254, 260, 276, 285, 286, 302, 310, 328, 351, 353, 354, 373, 380, 386, 413, 458, 460, 605, 610, 626, 630, 643, 649, 746, 754, 768, 782, 813, 815, 837, 843, 870, 879, 889, 889, 1622, 1624, 1635, 1640, 1659, 1661, 3325, 3332, 3365, 3383, 3389, 3392, 3406, 3426, 3431, 3450, 3466, 3501], "q = (0, 1/2, 0)": [24, 34, 38, 44, 47, 55, 58, 65, 74, 78, 87, 90, 98, 109, 115, 132, 142, 144, 145, 163, 169, 174, 187, 192, 214, 214, 225, 252, 258, 266, 270, 275, 283, 306, 308, 328, 337, 354, 362, 373, 379, 404, 416, 441, 462, 607, 616, 620, 628, 640, 646, 745, 746, 782, 790, 817, 827, 840, 843, 867, 872, 880, 886, 1618, 1618, 1639, 1647, 1655, 1664, 3328, 3356, 3365, 3367, 3382, 3392, 3406, 3414, 3432, 3440, 3469, 3500], "q = (0, 1/2, 1/2)": [25, 36, 39, 40, 41, 49, 53, 73, 82, 83, 88, 93, 112, 113, 121, 124, 136, 138, 140, 159, 167, 179, 193, 202, 203, 222, 226, 250, 251, 263, 270, 278, 287, 300, 312, 325, 344, 351, 355, 372, 373, 388, 425, 440, 480, 607, 610, 610, 634, 645, 654, 744, 752, 763, 804, 810, 814, 835, 841, 876, 876, 878, 884, 1623, 1625, 1635, 1637, 1656, 1663, 3329, 3340, 3366, 3373, 3389, 3392, 3413, 3420, 3427, 3439, 3483, 3491], "q = (1/2, 0, 1/2)": [28, 35, 42, 44, 45, 48, 67, 71, 78, 82, 88, 90, 97, 112, 113, 133, 133, 148, 148, 168, 168, 170, 179, 197, 206, 223, 229, 247, 247, 263, 269, 282, 291, 293, 305, 315, 349, 360, 363, 376, 380, 401, 404, 452, 465, 607, 610, 616, 630, 647, 652, 745, 746, 775, 780, 814, 829, 831, 848, 863, 868, 884, 894, 1619, 1625, 1639, 1641, 1655, 1660, 3326, 3329, 3368, 3372, 3391, 3407, 3416, 3422, 3425, 3449, 3460, 3500], "q = (1/2, 0, 0)": [32, 33, 40, 45, 46, 59, 61, 68, 78, 81, 84, 87, 100, 100, 120, 136, 136, 142, 145, 158, 170, 182, 183, 197, 202, 214, 227, 256, 256, 264, 264, 289, 291, 294, 304, 314, 344, 364, 373, 377, 394, 398, 407, 445, 447, 609, 614, 626, 630, 636, 647, 744, 751, 766, 794, 805, 817, 840, 840, 870, 880, 885, 892, 1619, 1628, 1631, 1643, 1652, 1669, 3327, 3329, 3362, 3365, 3394, 3405, 3409, 3420, 3440, 3444, 3468, 3489], "q = (1/2, 1/2, 0)": [35, 36, 44, 49, 49, 53, 59, 67, 72, 82, 89, 89, 99, 103, 115, 133, 138, 141, 147, 159, 173, 174, 195, 198, 207, 217, 222, 254, 258, 263, 271, 273, 282, 301, 302, 314, 338, 359, 370, 382, 385, 404, 409, 441, 470, 604, 608, 626, 634, 640, 654, 747, 756, 766, 780, 807, 807, 839, 840, 871, 876, 886, 889, 1622, 1624, 1632, 1640, 1660, 1664, 3334, 3336, 3363, 3366, 3390, 3399, 3414, 3416, 3431, 3447, 3478, 3494]}, "dispersion_cm-1": {"(ζ, 0, 0)": {"ζ = 0": [0, 0, 0, 57, 61, 61, 65, 68, 71, 76, 84, 88, 90, 101, 115, 139, 140, 142, 145, 168, 170, 181, 188, 191, 195, 207, 246, 250, 256, 259, 268, 287, 291, 300, 306, 329, 347, 358, 361, 370, 391, 400, 413, 440, 450, 606, 613, 626, 627, 642, 647, 747, 749, 768, 778, 817, 825, 835, 840, 872, 883, 887, 889, 1616, 1622, 1636, 1651, 1652, 1666, 3324, 3331, 3361, 3366, 3387, 3395, 3418, 3424, 3433, 3458, 3466, 3485], "ζ = 1/4*": [17, 19, 32, 47, 54, 60, 64, 70, 77, 78, 83, 87, 97, 99, 118, 136, 140, 141, 144, 161, 170, 180, 188, 194, 202, 205, 235, 253, 258, 262, 269, 287, 289, 299, 305, 319, 347, 361, 369, 371, 392, 400, 409, 442, 449, 607, 615, 625, 628, 640, 647, 746, 750, 767, 784, 810, 824, 834, 841, 871, 881, 887, 890, 1617, 1625, 1633, 1647, 1653, 1667, 3325, 3330, 3361, 3365, 3390, 3399, 3413, 3423, 3437, 3449, 3467, 3488], "ζ = 1/2": [32, 33, 40, 45, 46, 59, 61, 68, 78, 81, 84, 87, 100, 100, 120, 136, 136, 142, 145, 158, 170, 182, 183, 197, 202, 214, 227, 256, 256, 264, 264, 289, 291, 294, 304, 314, 344, 364, 373, 377, 394, 398, 407, 445, 447, 609, 614, 626, 630, 636, 647, 744, 751, 766, 794, 805, 817, 840, 840, 870, 880, 885, 892, 1619, 1628, 1631, 1643, 1652, 1669, 3327, 3329, 3362, 3365, 3394, 3405, 3409, 3420, 3440, 3444, 3468, 3489]}, "(0, ζ, 0)": {"ζ = 0": [0, 0, 0, 57, 61, 61, 65, 68, 71, 76, 83, 90, 90, 101, 115, 140, 142, 142, 145, 167, 168, 181, 187, 188, 195, 207, 246, 250, 256, 260, 273, 287, 287, 300, 305, 329, 335, 358, 368, 370, 380, 391, 423, 440, 461, 608, 613, 621, 626, 640, 647, 747, 749, 778, 793, 817, 825, 835, 844, 871, 872, 884, 887, 1616, 1621, 1636, 1652, 1653, 1666, 3324, 3357, 3361, 3366, 3387, 3389, 3417, 3424, 3425, 3433, 3466, 3501], "ζ = 1/4*": [12, 19, 29, 49, 55, 59, 62, 68, 71, 77, 87, 89, 97, 100, 116, 134, 141, 145, 147, 163, 169, 178, 189, 193, 198, 211, 236, 253, 255, 263, 272, 282, 287, 298, 309, 329, 336, 356, 364, 373, 380, 397, 421, 440, 461, 607, 615, 619, 628, 639, 648, 746, 747, 780, 792, 817, 826, 837, 844, 869, 872, 882, 887, 1616, 1620, 1638, 1649, 1655, 1665, 3326, 3356, 3363, 3366, 3384, 3391, 3412, 3415, 3431, 3437, 3468, 3500], "ζ = 1/2": [24, 34, 38, 44, 47, 55, 58, 65, 74, 78, 87, 90, 98, 109, 115, 132, 142, 144, 145, 163, 169, 174, 187, 192, 214, 214, 225, 252, 258, 266, 270, 275, 283, 306, 308, 328, 337, 354, 362, 373, 379, 404, 416, 441, 462, 607, 616, 620, 628, 640, 646, 745, 746, 782, 790, 817, 827, 840, 843, 867, 872, 880, 886, 1618, 1618, 1639, 1647, 1655, 1664, 3328, 3356, 3365, 3367, 3382, 3392, 3406, 3414, 3432, 3440, 3469, 3500]}, "(0, 0, ζ)": {"ζ = 0": [0, 0, 0, 57, 61, 62, 65, 69, 71, 76, 83, 87, 90, 101, 115, 139, 140, 142, 150, 160, 169, 181, 188, 189, 195, 207, 250, 254, 256, 258, 270, 287, 289, 300, 306, 329, 336, 358, 361, 370, 382, 391, 414, 440, 473, 609, 613, 618, 626, 647, 648, 747, 752, 771, 778, 818, 825, 834, 835, 872, 882, 887, 888, 1616, 1621, 1637, 1651, 1652, 1666, 3324, 3333, 3361, 3378, 3387, 3390, 3423, 3424, 3433, 3444, 3466, 3502], "ζ = 1/4*": [13, 21, 34, 48, 52, 57, 63, 64, 76, 79, 83, 84, 98, 101, 120, 134, 137, 140, 153, 161, 174, 178, 190, 196, 199, 205, 233, 250, 255, 262, 274, 283, 289, 301, 309, 329, 341, 355, 363, 369, 382, 388, 414, 446, 469, 607, 610, 623, 628, 646, 648, 746, 753, 770, 780, 815, 821, 834, 841, 871, 881, 887, 889, 1618, 1622, 1638, 1642, 1658, 1663, 3325, 3332, 3363, 3381, 3387, 3391, 3415, 3425, 3432, 3448, 3466, 3502], "ζ = 1/2": [21, 36, 42, 46, 46, 51, 56, 64, 77, 78, 82, 85, 103, 106, 122, 127, 137, 138, 157, 160, 174, 185, 189, 195, 209, 211, 218, 244, 254, 260, 276, 285, 286, 302, 310, 328, 351, 353, 354, 373, 380, 386, 413, 458, 460, 605, 610, 626, 630, 643, 649, 746, 754, 768, 782, 813, 815, 837, 843, 870, 879, 889, 889, 1622, 1624, 1635, 1640, 1659, 1661, 3325, 3332, 3365, 3383, 3389, 3392, 3406, 3426, 3431, 3450, 3466, 3501]}}, "density_of_states": {"bin_width_cm-1": 200, "percent_of_modes": [30, 22, 4, 12, 10, 0, 0, 0, 7, 0, 0, 0, 0, 0, 0, 0, 7, 8]}, "mean_frequency_cm-1": 908, "mean_frequency_by_element_cm-1": {"Cd": 110, "Sn": 119, "O": 392, "H": 1699, "F": 237}, "debye_temperature_of_the_mean_frequency_K": 1742, "widest_gap_cm-1": 1655, "branch_groups": [{"branches": 45, "range_cm-1": [0, 495], "kinetic_energy_percent": {"F": 40, "O": 36, "Sn": 13}}, {"branches": 6, "range_cm-1": [603, 665], "kinetic_energy_percent": {"H": 95}}, {"branches": 8, "range_cm-1": [742, 848], "kinetic_energy_percent": {"H": 96}}, {"branches": 4, "range_cm-1": [863, 898], "kinetic_energy_percent": {"H": 96}}, {"branches": 6, "range_cm-1": [1616, 1669], "kinetic_energy_percent": {"H": 94}}, {"branches": 12, "range_cm-1": [3324, 3538], "kinetic_energy_percent": {"H": 94}}], "zero_point_energy_meV_per_atom": 168.8, "vibrational_free_energy_meV_per_atom": {"50 K": 168, "100 K": 166, "200 K": 155, "298 K": 138, "600 K": 59, "1000 K": -90}, "vibrational_entropy_J_per_K_mol_atoms": {"50 K": 2.9, "100 K": 6.9, "200 K": 13.7, "298 K": 19.0, "600 K": 30.6, "1000 K": 40.6}, "isochoric_heat_capacity_J_per_K_mol_atoms": {"50 K": 4.1, "100 K": 7.6, "200 K": 12.0, "298 K": 14.6, "600 K": 18.4, "1000 K": 20.6}, "isochoric_specific_heat_at_298_K_J_per_g_K": 0.689, "mean_on_site_force_constant_N_per_m": {"Cd": 160, "Sn": 195, "O": 550, "H": 258, "F": 87}, "rms_displacement_along_one_axis_at_298_K_Å": null, "rms_displacement_along_one_axis_at_0_K_Å": null, "rms_displacement_by_axis_at_298_K_Å": null}, "structure": {"cell": {"a": 6.562, "b": 7.064, "c": 7.031, "alpha": 78.27, "beta": 80.32, "gamma": 69.72}, "sites": [["Cd", "1a", 0, 0, 0], ["Sn", "2i", 0.3437, 0.3284, 0.3815], ["O", "2i", 0.1855, 0.8295, 0.2629], ["O", "2i", 0.2208, 0.7404, 0.8233], ["O", "2i", 0.2242, 0.1859, 0.8744], ["H", "2i", 0.0933, 0.7938, 0.3803], ["H", "2i", 0.1297, 0.7149, 0.7399], ["H", "2i", 0.2578, 0.264, 0.9586], ["H", "2i", 0.2583, 0.6181, 0.9243], ["H", "2i", 0.2671, 0.9076, 0.2988], ["H", "2i", 0.3632, 0.0994, 0.8163], ["F", "2i", 0.0301, 0.3004, 0.4165], ["F", "2i", 0.2993, 0.4131, 0.0884], ["F", "2i", 0.4298, 0.0341, 0.3157]], "relaxed_in": "r²SCAN+rVV10", "starting_structure": "a calculated one from the Materials Project"}, "ground_state": {"method": "r²SCAN+rVV10", "program": "dft", "energy_above_hull_meV_per_atom": 0, "magnetic_order": "none"}, "notes_on_the_results": {"notes": ["The mode of 13 cm⁻¹ at q = (1/2, 1/2, 1/2) is within the calculation's noise of zero, and so might be imaginary.", "The zone's boundary is listed only where a wave doubles the cell. The softest mode there has 43% of its kinetic energy on F, 25% on Sn, 16% on O and 14% on Cd. F moves furthest.", "A mode at Γ or on the zone's boundary is too soft, beside the calculation's noise, to be sure of its frequency or that it's real, so the displacements are unsettled and may be far off, and the sums at 50 to 200 K are less sure than the rest."]}, "run_times": {"this_property": ["r²SCAN+rVV10 single point, 379 runs: from 11 s (27 atoms, 4×4×4 k-mesh) to 65 s (54 atoms, 32 k-points) on 16 vCPUs (Intel Xeon), summing to 3.0 h.", "r²SCAN DFPT permittivity and Born charges with their ground state (27 atoms, 36 k-points, further k-points of its own for the field's response): 26 s on 16 vCPUs (Intel Xeon).", "phonopy, phonon spectrum and thermal properties from given force constants (27 atoms): 50 s on 4 vCPUs (Intel Xeon).", "phonopy, phonon density of states from given force constants (27 atoms): 17 s on 4 vCPUs (Intel Xeon).", "phonopy, phonon dispersion from given force constants (27 atoms): 2 s on 4 vCPUs (Intel Xeon).", "Together these used 49 vCPU-hours."]}}